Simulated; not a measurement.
{"formula": "MgFeO(BO3)", "space_group": "Pnma", "property": "refractive index and optical absorption", "method": {"name": "r²SCAN+U by independent particles, moved to HSE06's gap, without excitons, local fields, phonons or spin–orbit coupling", "program": "dft", "known_error": "We have no test on magnets, and in our tests on 54 other crystals with direct gaps over 1.2 eV, it missed the refractive index measured below the gap by 3% on average."}, "notes": ["In a magnet one shift for all transitions is crude, and those within an ion's own shell, which colour many such crystals, are missing. Its magnetic order, with its orbitals, has less symmetry than the given structure, and so adds to any difference between polarisations. Domains, or warmth, would average that part out.", "The onsets share the error of HSE06's gap. In our tests on 44 magnetic insulators of 3d metals, HSE06 missed the measured gap, mostly an edge of absorption, by 0.7 eV on average, and was usually too wide.", "The remaining notes are on the crystal's structure and ground state.", "In our tests on oxides, the gap in r²SCAN with a U missed measured ones by 0.5 eV on average, and was about as often too wide as too narrow.", "r²SCAN+U can choose the wrong magnetic order, or give one to a crystal that really has none."], "caution": "Some of these results are doubtful; see the notes after them.", "structure": {"cell": {"a": 9.279, "b": 3.099, "c": 9.394}, "sites": [["Mg", "4c", 0.1023, 0.25, 0.1858], ["Fe", "4c", 0.116, 0.25, 0.5721], ["B", "4c", 0.1678, 0.25, 0.8724], ["O", "4c", 0.008, 0.25, 0.3853], ["O", "4c", 0.0236, 0.25, 0.8665], ["O", "4c", 0.24, 0.25, 0.0031], ["O", "4c", 0.248, 0.25, 0.7465]], "relaxed_in": "r²SCAN+U (U = 2.5 eV on Fe)", "starting_structure": "a calculated one from the Materials Project"}, "values": {"refractive_index_at_long_wavelengths": 1.88, "electronic_permittivity": 3.55, "refractive_index_at_589_nm": 1.94, "refractive_index_at_589_nm_by_polarisation": {"along a": 1.94, "along b": 1.96, "along c": 1.92}, "birefringence_at_long_wavelengths": 0.028, "birefringence_at_589_nm": 0.04, "abbe_number": 19, "onset_of_direct_absorption_at_1_per_μm_eV": 3.53, "onset_above_band_gap_eV": 0.06, "onset_of_direct_absorption_at_10_per_μm_eV": 3.72, "direct_absorption_at_589_nm_per_μm": 0, "efficiency_of_an_ideal_solar_cell_0.5_μm_thick_by_direct_absorption_percent": 1.1}, "ground_state": {"method": "r²SCAN+U", "program": "dft", "energy_above_hull_meV_per_atom": 8, "magnetic_order": "antiferromagnetic"}, "notes_on_the_results": {"notes": ["Every transition is moved up by 1.07 eV, which makes the least direct gap 3.49 eV, as in HSE06. The band gap in HSE06 is 3.47 eV, and without phonons nothing is absorbed between the two.", "The transition across r²SCAN+U's least direct gap is weak: its Kane energy 2|p|²/m is 0.01 eV, as a mean over polarisations (0.00 along a, 0.03 along b and 0.00 along c). Several states lie at each end, and the Kane energy is summed over those at one end. No transition at that point up to 3.0 eV higher has a mean Kane energy of 1 eV.", "The polarisations' onsets lie close together: their spread, from where one reaches 1 per μm to where all do, is 0.06 eV.", "Up to 10 eV, the mean ε₂, smoothed by 0.1 eV, has peaks of 1.7 at 3.9 eV and 3.6 at 6.2 eV.", "The order of its spins splits polarisations that the given structure makes alike, so the spread of the onsets is unsure, and the birefringence may owe something to that order."]}, "run_times": {"this_property": ["HSE06 single point with band energies (56 atoms, 16 k-points, bands at 5 k-points, spin-polarised): 1.8 min on 32 vCPUs (Intel Xeon).", "r²SCAN+U single point with independent-particle optics (56 atoms, 72 k-points, 36-point k-mesh for the optics, 385 bands, k·p interpolation between the k-points, spin-polarised): 2.5 min on 16 vCPUs (AMD EPYC).", "r²SCAN+U single point with independent-particle optics (56 atoms, 72 k-points, 1 k-point for the optics, 112 empty bands, spin-polarised): 2.2 min on 16 vCPUs (AMD EPYC).", "Together these used 2.2 vCPU-hours."]}}